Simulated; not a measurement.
{"series": "On oxides, a metal atom takes 2 OCH₃", "what_changes": "the surface", "about": "These values are gathered from the members' own records, and the series may have further members that aren't given here. A pair of members is compared in the methods that have both. The methods disagree on it if two put it in opposite orders, each by more than any stated margin, and it's otherwise too close to tell if one is within that margin. Signs are counted likewise. A percentage is null where the mean size is within the margin. Agreement between methods doesn't show that they're right.", "quantities": [{"quantity": "the energy to take up the last ligand from its acid, in eV", "methods_and_checks": ["A model of a step in thermal atomic layer etching. Materials and reagents are varied systematically, so this pair needn't be a known or workable etch. Each value is the energy of its equation's right side less the left, so a large positive one is a very unfavourable step. What isn't in square brackets is a gas. Each gas is the one written molecule, though some would condense or form dimers, as those of Al and Ga do strongly. Plane-wave PAW DFT, with no zero-point terms. Learned potentials proposed the structures, r²SCAN+rVV10 converged them, and any other method is a single point on those. RPBE has no dispersion term, so can put a state that dispersion binds, as it does a large adsorbed molecule, far too high. This sort missed our check against whether acetylacetone etches oxide powders continuously, a little or not at all, which tests only an order. Over 9 cases, the energy of an atom's whole removal from one flat face in r²SCAN+rVV10 put 7 of 20 like pairs (35%) in the measured order, where the mark was 75% and chance gives 50%. So these energies alone don't tell which oxides an acid etches. No other acid was tested. Split afterwards, 4 of 6 pairs of one valence were right, but only 3 of the other 14. The likely reason is that these energies lack the entropy of the gas that is used up, and so favour a metal that takes more ligands. With two or more ligands on the atom, one search alone can miss a far lower form. "], "members": [{"member": "amorphous SiO₂ with 1.4 free OH per nm²", "note": "[Si with 1 OCH₃, 1 H] + CH₃OH → [Si with 2 OCH₃, 2 H]. With 2 OCH₃, 1 of the surface's own O has changed site. That state's energy includes this, on which the methods can differ much. By a learned potential, the surface with 2 OCH₃ on its Si atom and 2 H on its O atoms is metastable by about 1.4 eV. The reacting Si is in a strained three-membered ring, so it's probably more reactive than most of a silica surface. The whole face can rebuild to a lower form. Its own record lists a doubt.", "r²SCAN+rVV10": -1.09, "HSE06-D3(BJ)": -1.02, "rev-vdW-DF2": -0.96, "RPBE": -0.5, "ωB97M-V": -1.07}, {"member": "bare CaO(100)", "note": "[Ca with 1 OCH₃, 1 H] + CH₃OH → [Ca with 2 OCH₃, 2 H].", "r²SCAN+rVV10": -1.19, "HSE06-D3(BJ)": -1.23, "RPBE": -0.55, "ωB97M-V": -1.11}, {"member": "bare MgO(100)", "note": "[Mg with 1 OCH₃, 1 H] + CH₃OH → [Mg with 2 OCH₃, 2 H]. By a learned potential, the surface with 1 OCH₃ on its Mg atom and 1 H on its O atoms is metastable by about 1.1 eV.", "r²SCAN+rVV10": -1.55, "HSE06-D3(BJ)": -1.61, "rev-vdW-DF2": -1.36, "RPBE": -0.74, "ωB97M-V": -1.43}, {"member": "bare NiO(100)", "note": "[Ni with 1 OCH₃, 1 H] + CH₃OH → [Ni with 2 OCH₃, 2 H]. With 2 OCH₃, a form with a ligand on a neighbouring atom may lie lower. In r²SCAN+rVV10 another spin of the surface lies within 0.3 eV, which the other methods didn't calculate and may prefer. By DFT, the surface with 1 OCH₃ on its Ni atom and 1 H on its O atoms is metastable by about 1.2 eV. HSE06-D3(BJ) is less sure here.", "r²SCAN+rVV10": -1.3, "HSE06-D3(BJ)": -1.27, "rev-vdW-DF2": -1.09, "RPBE": -0.37, "ωB97M-V": -1.11}, {"member": "bare amorphous Al₂O₃", "note": "[Al with 1 OCH₃, 1 H] + CH₃OH → [Al with 2 OCH₃, 2 H]. With 2 OCH₃, 1 of the surface's own O has changed site. That state's energy includes this, on which the methods can differ much. Its own record lists a doubt.", "r²SCAN+rVV10": -2.03, "HSE06-D3(BJ)": -1.89, "rev-vdW-DF2": -1.97, "ωB97M-V": -2.03}, {"member": "bare amorphous HfO₂", "note": "[Hf with 1 OCH₃, 1 H] + CH₃OH → [Hf with 2 OCH₃, 2 H]. With 2 OCH₃, 1 of the surface's own O has changed site. That state's energy includes this, on which the methods can differ much. Its own record lists a doubt.", "r²SCAN+rVV10": -1.61, "HSE06-D3(BJ)": -1.52, "rev-vdW-DF2": -1.36, "RPBE": -0.47, "ωB97M-V": -1.6}, {"member": "bare anatase TiO₂(101)", "note": "[Ti with 1 OCH₃, 1 H] + CH₃OH → [Ti with 2 OCH₃, 2 H]. With 2 OCH₃, 1 of the surface's own O has changed site. That state's energy includes this, on which the methods can differ much.", "r²SCAN+rVV10": -1.32, "HSE06-D3(BJ)": -1.21, "rev-vdW-DF2": -1.17, "RPBE": -0.43, "ωB97M-V": -1.27}, {"member": "bare bixbyite In₂O₃(111)", "note": "[In with 1 OCH₃, 1 H] + CH₃OH → [In with 2 OCH₃, 2 H]. With 1 OCH₃, 1 of the surface's own O has changed site. That state's energy includes this, on which the methods can differ much. With 2 OCH₃, 2 of the surface's own O have changed site. That state's energy includes this, on which the methods can differ much. By a learned potential, the surface with 2 OCH₃ on its In atom and 2 H on its O atoms is metastable by about 0.5 eV.", "r²SCAN+rVV10": -1.05, "HSE06-D3(BJ)": -0.89, "rev-vdW-DF2": -0.85, "RPBE": -0.22, "ωB97M-V": -1.06}, {"member": "bare bixbyite Sc₂O₃(111)", "note": "[Sc with 1 OCH₃, 1 H] + CH₃OH → [Sc with 2 OCH₃, 2 H]. With 1 OCH₃, 1 of the surface's own O has changed site. That state's energy includes this, on which the methods can differ much. With 2 OCH₃, 2 of the surface's own O have changed site. That state's energy includes this, on which the methods can differ much. By a learned potential, the surface with 2 OCH₃ on its Sc atom and 2 H on its O atoms is metastable by about 0.4 eV.", "r²SCAN+rVV10": -1.42, "HSE06-D3(BJ)": -1.35, "rev-vdW-DF2": -1.24, "RPBE": -0.6, "ωB97M-V": -1.46}, {"member": "bare bixbyite Y₂O₃(111)", "note": "[Y with 1 OCH₃, 1 H] + CH₃OH → [Y with 2 OCH₃, 2 H]. With 1 OCH₃, 1 of the surface's own O has changed site. That state's energy includes this, on which the methods can differ much. With 2 OCH₃, 2 of the surface's own O have changed site. That state's energy includes this, on which the methods can differ much.", "r²SCAN+rVV10": -1.77, "HSE06-D3(BJ)": -1.69, "rev-vdW-DF2": -1.6, "RPBE": -1.03, "ωB97M-V": -1.79}, {"member": "bare hexagonal La₂O₃(0001)", "note": "[La with 1 OCH₃, 1 H] + CH₃OH → [La with 2 OCH₃, 2 H].", "r²SCAN+rVV10": -1.41, "HSE06-D3(BJ)": -1.36, "rev-vdW-DF2": -1.2, "RPBE": -0.42, "ωB97M-V": -1.43}, {"member": "bare monoclinic HfO₂(-111)", "note": "[Hf with 1 OCH₃, 1 H] + CH₃OH → [Hf with 2 OCH₃, 2 H]. With 1 OCH₃, a ligand is mainly bonded to a neighbouring Hf atom. With 2 OCH₃, 1 of the surface's own O has changed site. That state's energy includes this, on which the methods can differ much. With 2 OCH₃, a ligand is mainly bonded to a neighbouring Hf atom.", "r²SCAN+rVV10": -1.66, "HSE06-D3(BJ)": -1.57, "rev-vdW-DF2": -1.41, "RPBE": -0.49, "ωB97M-V": -1.73}, {"member": "bare monoclinic ZrO₂(-111)", "note": "[Zr with 1 OCH₃, 1 H] + CH₃OH → [Zr with 2 OCH₃, 2 H]. With 1 OCH₃, a ligand is mainly bonded to a neighbouring Zr atom. With 2 OCH₃, 1 of the surface's own O has changed site. That state's energy includes this, on which the methods can differ much. With 2 OCH₃, a ligand is mainly bonded to a neighbouring Zr atom.", "r²SCAN+rVV10": -1.54, "HSE06-D3(BJ)": -1.46, "rev-vdW-DF2": -1.32, "RPBE": -0.41, "ωB97M-V": -1.61}, {"member": "bare rutile SnO₂(110)", "note": "[Sn with 1 OCH₃, 1 H] + CH₃OH → [Sn with 2 OCH₃, 2 H]. With 2 OCH₃, 1 of the surface's own O has changed site. That state's energy includes this, on which the methods can differ much. By a learned potential, the surface with 2 OCH₃ on its Sn atom and 2 H on its O atoms is metastable by about 1.6 eV. Its own record lists a doubt.", "r²SCAN+rVV10": -0.16, "HSE06-D3(BJ)": -0.03, "rev-vdW-DF2": 0.09, "ωB97M-V": -0.18}, {"member": "bare rutile TiO₂(110)", "note": "[Ti with 1 OCH₃, 1 H] + CH₃OH → [Ti with 2 OCH₃, 2 H]. With 2 OCH₃, 1 of the surface's own O has changed site. That state's energy includes this, on which the methods can differ much. By a learned potential, the surface with 2 OCH₃ on its Ti atom and 2 H on its O atoms is metastable by about 1.1 eV. Its own record lists a doubt.", "r²SCAN+rVV10": -0.19, "HSE06-D3(BJ)": -0.11, "rev-vdW-DF2": -0.04, "RPBE": 0.9, "ωB97M-V": -0.19}, {"member": "bare wurtzite ZnO(10-10)", "note": "[Zn with 1 OCH₃, 1 H] + CH₃OH → [Zn with 2 OCH₃, 2 H]. With 1 OCH₃, 1 of the surface's own O has changed site. That state's energy includes this, on which the methods can differ much. With 2 OCH₃, 1 of the surface's own O has changed site. That state's energy includes this, on which the methods can differ much.", "r²SCAN+rVV10": -1.42, "HSE06-D3(BJ)": -1.38, "rev-vdW-DF2": -1.28, "RPBE": -0.7, "ωB97M-V": -1.4}, {"member": "bare α-Al₂O₃(0001)", "note": "[Al with 1 OCH₃, 1 H] + CH₃OH → [Al with 2 OCH₃, 2 H]. With 2 OCH₃, the Al atom has moved 3.0 Å from its site.", "r²SCAN+rVV10": -2.53, "HSE06-D3(BJ)": -2.4, "rev-vdW-DF2": -2.32, "RPBE": -1.58, "ωB97M-V": -2.47}, {"member": "bare α-Fe₂O₃(01-12)", "note": "[Fe with 1 OCH₃, 1 H] + CH₃OH → [Fe with 2 OCH₃, 2 H]. With 2 OCH₃, 1 of the surface's own O has changed site. That state's energy includes this, on which the methods can differ much. HSE06-D3(BJ) is less sure here.", "r²SCAN+rVV10": -1.48, "HSE06-D3(BJ)": -1.39, "rev-vdW-DF2": -1.18, "ωB97M-V": -1.58}, {"member": "bare β-Ga₂O₃(010)", "note": "[Ga with 1 OCH₃, 1 H] + CH₃OH → [Ga with 2 OCH₃, 2 H]. With 1 OCH₃, 1 of the surface's own O has changed site. That state's energy includes this, on which the methods can differ much. With 2 OCH₃, 1 of the surface's own O has changed site. That state's energy includes this, on which the methods can differ much. The whole face can rebuild to a lower form.", "r²SCAN+rVV10": -2.68, "HSE06-D3(BJ)": -2.49, "rev-vdW-DF2": -2.24, "RPBE": -1.06, "ωB97M-V": -2.73}]}, {"quantity": "the energy for the atom to leave with its ligands, in eV", "methods_and_checks": ["A model of a step in thermal atomic layer etching. Materials and reagents are varied systematically, so this pair needn't be a known or workable etch. Each value is the energy of its equation's right side less the left, so a large positive one is a very unfavourable step. What isn't in square brackets is a gas. Each gas is the one written molecule, though some would condense or form dimers, as those of Al and Ga do strongly. Plane-wave PAW DFT, with no zero-point terms. Learned potentials proposed the structures, r²SCAN+rVV10 converged them, and any other method is a single point on those. RPBE has no dispersion term, so can put a state that dispersion binds, as it does a large adsorbed molecule, far too high. This sort missed our check against whether acetylacetone etches oxide powders continuously, a little or not at all, which tests only an order. Over 9 cases, the energy of an atom's whole removal from one flat face in r²SCAN+rVV10 put 7 of 20 like pairs (35%) in the measured order, where the mark was 75% and chance gives 50%. So these energies alone don't tell which oxides an acid etches. No other acid was tested. Split afterwards, 4 of 6 pairs of one valence were right, but only 3 of the other 14. The likely reason is that these energies lack the entropy of the gas that is used up, and so favour a metal that takes more ligands. With two or more ligands on the atom, one search alone can miss a far lower form. "], "members": [{"member": "bare CaO(100)", "note": "[Ca with 2 OCH₃, 2 H] → [vacancy, 2 H] + Ca(OCH₃)₂.", "r²SCAN+rVV10": 4.27, "HSE06-D3(BJ)": 4.63, "rev-vdW-DF2": 3.86, "RPBE": 2.55, "ωB97M-V": 4.23}, {"member": "bare MgO(100)", "note": "[Mg with 2 OCH₃, 2 H] → [vacancy, 2 H] + Mg(OCH₃)₂. By a learned potential, the surface with 2 OCH₃ on its Mg atom and 2 H on its O atoms is metastable by about 0.5 eV.", "r²SCAN+rVV10": 3.94, "HSE06-D3(BJ)": 4.28, "rev-vdW-DF2": 3.52, "RPBE": 2.47, "ωB97M-V": 3.79}, {"member": "bare NiO(100)", "note": "[Ni with 2 OCH₃, 2 H] → [vacancy, 2 H] + Ni(OCH₃)₂. With 2 OCH₃, a form with a ligand on a neighbouring atom may lie lower. In r²SCAN+rVV10 another spin of the surface lies within 0.3 eV, which the other methods didn't calculate and may prefer. HSE06-D3(BJ) is less sure here.", "r²SCAN+rVV10": 3.11, "HSE06-D3(BJ)": 3.08, "rev-vdW-DF2": 2.22, "RPBE": 0.83, "ωB97M-V": 3.08}, {"member": "bare wurtzite ZnO(10-10)", "note": "[Zn with 2 OCH₃, 2 H] → [vacancy, 2 H] + Zn(OCH₃)₂. With 2 OCH₃, 1 of the surface's own O has changed site. That state's energy includes this, on which the methods can differ much.", "r²SCAN+rVV10": 3.78, "HSE06-D3(BJ)": 3.68, "rev-vdW-DF2": 3.2, "RPBE": 1.78, "ωB97M-V": 3.77}], "agreement": {"margin": 0.03, "all methods but RPBE": {"on_each_member's_sign": {"agree": 4, "disagree": 0}, "on_each_pair's_order": {"agree": 5, "disagree": 0, "too_close_to_tell": 1}}, "all methods": {"on_each_member's_sign": {"agree": 4, "disagree": 0}, "on_each_pair's_order": {"agree": 5, "disagree": 0, "too_close_to_tell": 1}}, "HSE06-D3(BJ) against r²SCAN+rVV10": {"on_each_member's_sign": {"agree": 4, "disagree": 0}, "on_each_pair's_order": {"agree": 6, "disagree": 0}, "mean_difference": 0.143, "mean_absolute_difference_as_percent_of_the_mean_size": 5.5, "mean_absolute_difference_in_changes_between_members_as_percent_of_their_mean_size": 48.1}, "rev-vdW-DF2 against r²SCAN+rVV10": {"on_each_member's_sign": {"agree": 4, "disagree": 0}, "on_each_pair's_order": {"agree": 6, "disagree": 0}, "mean_difference": -0.575, "mean_absolute_difference_as_percent_of_the_mean_size": 15.2, "mean_absolute_difference_in_changes_between_members_as_percent_of_their_mean_size": 44.0}, "ωB97M-V against r²SCAN+rVV10": {"on_each_member's_sign": {"agree": 4, "disagree": 0}, "on_each_pair's_order": {"agree": 5, "disagree": 0, "too_close_to_tell": 1}, "mean_difference": -0.0575, "mean_absolute_difference_as_percent_of_the_mean_size": 1.5, "mean_absolute_difference_in_changes_between_members_as_percent_of_their_mean_size": 11.8}, "RPBE against r²SCAN+rVV10": {"on_each_member's_sign": {"agree": 4, "disagree": 0}, "on_each_pair's_order": {"agree": 6, "disagree": 0}, "mean_difference": -1.87, "mean_absolute_difference_as_percent_of_the_mean_size": 49.5, "mean_absolute_difference_in_changes_between_members_as_percent_of_their_mean_size": 74.5}}}, {"quantity": "the energy of the whole removal from this site, in eV", "methods_and_checks": ["A model of a step in thermal atomic layer etching. Materials and reagents are varied systematically, so this pair needn't be a known or workable etch. Each value is the energy of its equation's right side less the left, so a large positive one is a very unfavourable step. What isn't in square brackets is a gas. Each gas is the one written molecule, though some would condense or form dimers, as those of Al and Ga do strongly. Plane-wave PAW DFT, with no zero-point terms. Learned potentials proposed the structures, r²SCAN+rVV10 converged them, and any other method is a single point on those. RPBE has no dispersion term, so can put a state that dispersion binds, as it does a large adsorbed molecule, far too high. This sort missed our check against whether acetylacetone etches oxide powders continuously, a little or not at all, which tests only an order. Over 9 cases, the energy of an atom's whole removal from one flat face in r²SCAN+rVV10 put 7 of 20 like pairs (35%) in the measured order, where the mark was 75% and chance gives 50%. So these energies alone don't tell which oxides an acid etches. No other acid was tested. Split afterwards, 4 of 6 pairs of one valence were right, but only 3 of the other 14. The likely reason is that these energies lack the entropy of the gas that is used up, and so favour a metal that takes more ligands. With two or more ligands on the atom, one search alone can miss a far lower form. "], "members": [{"member": "bare CaO(100)", "note": "[surface] + 2 CH₃OH → [vacancy, 2 H] + Ca(OCH₃)₂.", "r²SCAN+rVV10": 1.96, "HSE06-D3(BJ)": 2.22, "rev-vdW-DF2": 1.84, "RPBE": 1.43, "ωB97M-V": 2.08}, {"member": "bare MgO(100)", "note": "[surface] + 2 CH₃OH → [vacancy, 2 H] + Mg(OCH₃)₂.", "r²SCAN+rVV10": 2.83, "HSE06-D3(BJ)": 3.11, "rev-vdW-DF2": 2.66, "RPBE": 2.59, "ωB97M-V": 2.84}, {"member": "bare NiO(100)", "note": "[surface] + 2 CH₃OH → [vacancy, 2 H] + Ni(OCH₃)₂. HSE06-D3(BJ) is less sure here.", "r²SCAN+rVV10": 2.09, "HSE06-D3(BJ)": 2.29, "rev-vdW-DF2": 1.27, "RPBE": 1.19, "ωB97M-V": 2.42}, {"member": "bare wurtzite ZnO(10-10)", "note": "[surface] + 2 CH₃OH → [vacancy, 2 H] + Zn(OCH₃)₂.", "r²SCAN+rVV10": 0.98, "HSE06-D3(BJ)": 1.06, "rev-vdW-DF2": 0.7, "RPBE": 0.44, "ωB97M-V": 0.95}], "agreement": {"margin": 0.03, "all methods but RPBE": {"on_each_member's_sign": {"agree": 4, "disagree": 0}, "on_each_pair's_order": {"agree": 5, "disagree": 1}}, "all methods": {"on_each_member's_sign": {"agree": 4, "disagree": 0}, "on_each_pair's_order": {"agree": 5, "disagree": 1}}, "HSE06-D3(BJ) against r²SCAN+rVV10": {"on_each_member's_sign": {"agree": 4, "disagree": 0}, "on_each_pair's_order": {"agree": 6, "disagree": 0}, "mean_difference": 0.205, "mean_absolute_difference_as_percent_of_the_mean_size": 10.4, "mean_absolute_difference_in_changes_between_members_as_percent_of_their_mean_size": 11.6}, "rev-vdW-DF2 against r²SCAN+rVV10": {"on_each_member's_sign": {"agree": 4, "disagree": 0}, "on_each_pair's_order": {"agree": 5, "disagree": 1}, "mean_difference": -0.347, "mean_absolute_difference_as_percent_of_the_mean_size": 17.7, "mean_absolute_difference_in_changes_between_members_as_percent_of_their_mean_size": 38.9}, "ωB97M-V against r²SCAN+rVV10": {"on_each_member's_sign": {"agree": 4, "disagree": 0}, "on_each_pair's_order": {"agree": 6, "disagree": 0}, "mean_difference": 0.107, "mean_absolute_difference_as_percent_of_the_mean_size": 6.2, "mean_absolute_difference_in_changes_between_members_as_percent_of_their_mean_size": 21.0}, "RPBE against r²SCAN+rVV10": {"on_each_member's_sign": {"agree": 4, "disagree": 0}, "on_each_pair's_order": {"agree": 5, "disagree": 1}, "mean_difference": -0.552, "mean_absolute_difference_as_percent_of_the_mean_size": 28.1, "mean_absolute_difference_in_changes_between_members_as_percent_of_their_mean_size": 35.0}}}, {"quantity": "the energy of the whole removal from the bulk crystal, in eV", "methods_and_checks": ["A model of a step in thermal atomic layer etching. Materials and reagents are varied systematically, so this pair needn't be a known or workable etch. Each value is the energy of its equation's right side less the left, so a large positive one is a very unfavourable step. What isn't in square brackets is a gas. Each gas is the one written molecule, though some would condense or form dimers, as those of Al and Ga do strongly. Plane-wave PAW DFT, with no zero-point terms. Learned potentials proposed the structures, r²SCAN+rVV10 converged them, and any other method is a single point on those. RPBE has no dispersion term, so can put a state that dispersion binds, as it does a large adsorbed molecule, far too high. This sort missed our check against whether acetylacetone etches oxide powders continuously, a little or not at all, which tests only an order. Over 9 cases, the energy of an atom's whole removal from one flat face in r²SCAN+rVV10 put 7 of 20 like pairs (35%) in the measured order, where the mark was 75% and chance gives 50%. So these energies alone don't tell which oxides an acid etches. No other acid was tested. Split afterwards, 4 of 6 pairs of one valence were right, but only 3 of the other 14. The likely reason is that these energies lack the entropy of the gas that is used up, and so favour a metal that takes more ligands. With two or more ligands on the atom, one search alone can miss a far lower form. "], "members": [{"member": "bare CaO(100)", "note": "[Ca's share of the crystal] + 2 CH₃OH → Ca(OCH₃)₂ + H₂O. It doesn't depend on the face.", "r²SCAN+rVV10": 2.77, "HSE06-D3(BJ)": 2.94, "rev-vdW-DF2": 2.52, "RPBE": 1.81, "ωB97M-V": 2.8}, {"member": "bare MgO(100)", "note": "[Mg's share of the crystal] + 2 CH₃OH → Mg(OCH₃)₂ + H₂O. It doesn't depend on the face.", "r²SCAN+rVV10": 3.28, "HSE06-D3(BJ)": 3.47, "rev-vdW-DF2": 2.92, "RPBE": 2.37, "ωB97M-V": 3.22}, {"member": "bare NiO(100)", "note": "[Ni's share of the crystal] + 2 CH₃OH → Ni(OCH₃)₂ + H₂O. It doesn't depend on the face.", "r²SCAN+rVV10": 2.51, "HSE06-D3(BJ)": 2.49, "rev-vdW-DF2": 1.6, "RPBE": 0.89, "ωB97M-V": 2.67}, {"member": "bare wurtzite ZnO(10-10)", "note": "[Zn's share of the crystal] + 2 CH₃OH → Zn(OCH₃)₂ + H₂O. It doesn't depend on the face.", "r²SCAN+rVV10": 2.22, "HSE06-D3(BJ)": 2.21, "rev-vdW-DF2": 1.8, "RPBE": 1.2, "ωB97M-V": 2.21}], "agreement": {"margin": 0.03, "all methods but RPBE": {"on_each_member's_sign": {"agree": 4, "disagree": 0}, "on_each_pair's_order": {"agree": 5, "disagree": 1}}, "all methods": {"on_each_member's_sign": {"agree": 4, "disagree": 0}, "on_each_pair's_order": {"agree": 5, "disagree": 1}}, "HSE06-D3(BJ) against r²SCAN+rVV10": {"on_each_member's_sign": {"agree": 4, "disagree": 0}, "on_each_pair's_order": {"agree": 6, "disagree": 0}, "mean_difference": 0.0825, "mean_absolute_difference_as_percent_of_the_mean_size": 3.6, "mean_absolute_difference_in_changes_between_members_as_percent_of_their_mean_size": 23.5}, "rev-vdW-DF2 against r²SCAN+rVV10": {"on_each_member's_sign": {"agree": 4, "disagree": 0}, "on_each_pair's_order": {"agree": 5, "disagree": 1}, "mean_difference": -0.485, "mean_absolute_difference_as_percent_of_the_mean_size": 18.0, "mean_absolute_difference_in_changes_between_members_as_percent_of_their_mean_size": 59.3}, "ωB97M-V against r²SCAN+rVV10": {"on_each_member's_sign": {"agree": 4, "disagree": 0}, "on_each_pair's_order": {"agree": 6, "disagree": 0}, "mean_difference": 0.03, "mean_absolute_difference_as_percent_of_the_mean_size": 2.4, "mean_absolute_difference_in_changes_between_members_as_percent_of_their_mean_size": 20.3}, "RPBE against r²SCAN+rVV10": {"on_each_member's_sign": {"agree": 4, "disagree": 0}, "on_each_pair's_order": {"agree": 5, "disagree": 1}, "mean_difference": -1.13, "mean_absolute_difference_as_percent_of_the_mean_size": 41.8, "mean_absolute_difference_in_changes_between_members_as_percent_of_their_mean_size": 63.7}}}]}